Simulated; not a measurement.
{"formula": "Ca2PdSi2", "space_group": "P4/mbm", "property": "optical response and colour of a metal", "method": {"name": "r²SCAN", "program": "dft", "known_error": "In our tests on 21 metals, its reflectance near 633 nm missed the measured one by 4 percentage points in the median, but by 19 to 28 in copper, TiN and AuAl₂, and in an earlier test by 38 in VN."}, "notes": ["The spectrum is that of independent particles, without local fields or spin–orbit coupling. The free electrons' damping isn't calculated, but taken as 0.1 eV. The transitions between bands are smeared by 0.1 eV, and their lifetimes, which would smooth peaks and dips, are left out.", "A reflectance is a flat surface's at normal incidence, and the colour is that of its mirror reflection in daylight. They and ε are means over polarisations. The film is free-standing and has that mean ε, and the sunlight is AM1.5G. The sphere is far smaller than the wavelength, and a value for a range is a mean over photon energy. The dip is the lowest clear local minimum from 390 to 750 nm, and its place is only rough.", "The lowest plasmon is taken as the first energy at which ε₁ rises through zero with an ε₂ under 2, or under 5 if that zero is sharp. The strongest peak of energy loss can lie far higher. Over 8 eV ε₁ often grazes zero, so the plasmon can be many eV wide, and another zero could have counted. Its energy hasn't been tested against measurement."], "caution": "The crystal's structure or ground state is in some doubt; see the notes after the results.", "structure": {"cell": {"a": 6.611, "c": 4.64}, "sites": [["Ca", "4g", 0.1707, 0.6707, 0], ["Pd", "2b", 0, 0, 0.5], ["Si", "4h", 0.3664, 0.8664, 0.5]], "relaxed_in": "r²SCAN", "starting_structure": "a calculated one from the Alexandria database"}, "values": {"unscreened_plasma_energy_of_free_electrons_eV": 2.69, "least_unscreened_plasma_energy_over_polarisations_eV": 1.75, "polarisation_of_plasmon_and_onset": "across c", "lowest_plasmon_eV": 14.26, "interband_onset_eV": null, "reflectance_percent": {"450 nm": 59, "550 nm": 51, "633 nm": 47, "650 nm": 47}, "permittivity_at_633_nm": {"ε1": 4.3, "ε2": 16}, "dip_in_reflectance": {"wavelength_nm": 520, "reflectance_percent": 46}, "interband_ε2": {"0.5 eV": 3.3, "0.75 eV": 3.3, "1 eV": 15, "1.25 eV": 25, "1.5 eV": 29, "2 eV": 16, "3 eV": 9.5, "5 eV": 7.7}, "colour_CIELAB": {"L*": 76, "a*": 4, "b*": -7, "C*": 8}, "sunlight_absorbed_by_an_opaque_piece_percent": 51, "daylight_through_a_10_nm_film_percent": 28, "width_of_hyperbolic_range_eV": 0.0, "absorption_of_a_small_sphere_in_water_um2_per_um3": {"400 to 700 nm": 15, "700 to 1350 nm": 3.6}, "mean_interband_ε2_from_800_to_2500_nm": 15}, "ground_state": {"method": "r²SCAN", "program": "dft", "energy_above_hull_meV_per_atom": 94, "magnetic_order": "none"}, "notes_on_the_results": {"notes": ["The free electrons' plasma energy is 2.69 eV (3.1 across c and 1.8 along c). The plasmon is given for light polarised across c, where the crystal conducts best. That polarisation's ε₁ first rises through zero at 0.56 eV, but with an ε₂ of 7.5 that is too damped to count as a plasmon. The lowest zero that is sharp, or has little loss, is the plasmon at 14.26 eV.", "Up to 8 eV, the mean ε₂ of the transitions between bands has local peaks of 28 at 1.4 eV and 19 at 2.6 eV. For light polarised across c, the ε₂ of the transitions between bands is already over 1 at 0.3 eV, the lowest energy that is looked at, so no onset is given. A clear window, in which it stays under 1 just above the plasmon, is looked for only where the plasmon lies under 5 eV.", "At 633 nm, by axis, ε is 0.54 + 22i across c and 12 + 4.6i along c. Depending on the polarisation, it reflects 55% across c and 32% along c, a contrast of 23 points.", "Between 0.5 and 5 eV, a small sphere of it in water absorbs with its most prominent peak at 3.24 eV, where its cross-section for each volume is 47 μm² per μm³ and ε is −1.7 + 6.4i for the polarisation that absorbs most. By 5 eV that cross-section has risen further, to 63. The sphere's plasmon needs ε₁ near −3.5 and a small ε₂.", "From 3.69 eV to 5.70 eV, ε₁ is negative for one polarisation and positive for another, and that is the widest of several such stretches. But to count as hyperbolic it has to be larger in size than ε₂ in both, and no such range is 0.05 eV wide. Within that stretch it comes nearest at 4.80 eV, where ε is −1.6 + 6.2i across c and 6.1 + 9.6i along c.", "The remaining notes are on the crystal's structure and ground state.", "Another structure of this formula, one from OQMD in space group C2/m, lies 69 meV per atom below the crystal."]}, "run_times": {"this_property": ["r²SCAN single point with independent-particle optics (10 atoms, 300 k-points, 150-point k-mesh for the optics, 137 bands, k·p interpolation between the k-points): 2.0 min on 4 vCPUs (Intel Xeon)."]}}